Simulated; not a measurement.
{"formula": "SrLaAuTe3", "space_group": "Pnma", "property": "Bader charges", "method": {"name": "r²SCAN+rVV10, with Bader's analysis of the density", "program": "our DFT code", "known_error": "In our tests on over 100 crystals, our DFT code's and VASP's mean charges of an element differed by 0.01 e in the median, and by about 0.3 e at most, in perchlorates, where our DFT code's match a calculation with all the electrons."}, "notes": ["Sites are numbered by element in the order of the structure's list, and are given only where an element's atoms differ by 0.05 e or more.", "A Bader charge is not an oxidation state: in a salt it's usually smaller, and in an alloy it also counts how the atoms share the space.", "Our own script averages the atoms' charges, and gives any maximum of the density on a bond between two like atoms of a non-metal or metalloid to those atoms.", "The values leave out spin–orbit coupling.", "The remaining notes are on the crystal's structure and ground state.", "Without spin–orbit coupling, a narrow gap in r²SCAN+rVV10 of a compound of Sb, Te, Hg or Tl can be too wide as well as too narrow.", "With spin–orbit coupling a gap in r²SCAN+rVV10 is usually too narrow, so it needn't be nearer the real one than the gap without."], "caution": "The crystal's structure or ground state is in some doubt; see the notes after the results.", "values": {"mean_charges_e": {"Sr": 1.5, "La": 1.73, "Au": -0.45, "Te": -0.93}, "charges_of_unlike_sites_e": {"Te1": -0.9, "Te2": -0.84, "Te3": -1.04}, "mean_basin_volumes_Å3": {"Sr": 20.8, "La": 22.6, "Au": 26.8, "Te": 40.9}}, "structure": {"cell": {"a": 11.733, "b": 4.452, "c": 14.773}, "sites": [["Sr", "4c", 0.2255, 0.25, 0.0085], ["La", "4c", 0.4796, 0.25, 0.245], ["Au", "4c", 0.2572, 0.25, 0.7206], ["Te", "4c", 0.084, 0.25, 0.5965], ["Te", "4c", 0.2326, 0.25, 0.339], ["Te", "4c", 0.4504, 0.25, 0.6071]], "relaxed_in": "r²SCAN+rVV10", "starting_structure": "a calculated one from the Open Quantum Materials Database"}, "ground_state": {"method": "r²SCAN+rVV10", "program": "our DFT code", "energy_above_hull_meV_per_atom": 44, "magnetic_order": "none"}, "notes_on_the_results": {"notes": ["The remaining notes are on the crystal's structure and ground state.", "The ground state's band edges weren't searched for again with spin–orbit coupling, so its gap with that may be too wide."]}, "run_times": {"this_property": ["Our DFT code, r²SCAN+rVV10 single point with Bader charges (24 atoms, 60 k-points): 31 s on 16 vCPUs (AMD EPYC)."]}}